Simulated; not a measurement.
{"formula": "ZrS", "space_group": "P4/nmm", "property": "orbital make-up of the electronic states", "method": {"name": "r²SCAN, with Löwdin's projections of the states", "program": "our DFT code", "known_error": "In our tests on 61 crystals, our DFT code and VASP agreed within 0.05 eV on a centre and 1 point on a share nine times in ten, but another choice of orbitals often changes a share by 10 to 60% of itself, and typically moves a centre by 0.1 eV, or by 0.3 for an early metal's d and 0.7 for a metal's p."}, "notes": ["Our DFT code projects the states on free atoms' orbitals, made orthogonal by Löwdin's method, and our own script averages over energy, so counts and shares are approximate.", "A shell's centre is the mean energy of the middle 80% of its filled states, over all its element's atoms, and its marks are the means around their 10% and 90% points. Its count includes its share of the bonds, so a formally empty shell has one too.", "Energies are from the Fermi level, and states are counted down to −17 eV. A shell may have gaps between its marks, so its centre is a mean and needn't be a level. Weight in a distant band can pull a mark far out, and the centre too.", "Densities of states are of both spins, and are converged to about 5%, except beside narrow peaks and in dips. Those at the Fermi level are averaged over about 0.1 eV, so beside a steep edge they take in its tail.", "The rest of the states lies in shells that aren't named, such as most elements' outer s, or in no orbital, as between the atoms. Most metals' empty p shells aren't projected on, so their neighbours' counts and shares take in part of that weight."], "structure": {"origin_choice": 2, "cell": {"a": 3.602, "c": 5.552}, "sites": [["Zr", "2c", 0.25, 0.25, 0.1861], ["S", "2c", 0.25, 0.25, 0.7036]], "relaxed_in": "r²SCAN", "starting_structure": "a calculated one from the Materials Project"}, "values": {"filled_shells": {"Zr 4d": {"electrons_per_atom": 3.2, "centre_eV": -3.36, "lower_mark_eV": null, "upper_mark_eV": -0.3}, "S 3p": {"electrons_per_atom": 4.5, "centre_eV": -5.59, "lower_mark_eV": -7.1, "upper_mark_eV": -4.0}}, "states_at_the_fermi_level_per_eV_per_atom": 0.67, "mean_states_per_eV_per_atom_in_ranges_from_the_fermi_level": {"−1.5 to 0 eV": 0.41, "−0.3 to 0 eV": 0.6, "0 to 0.3 eV": 0.6, "0 to 1.5 eV": 0.65}, "shares_at_the_fermi_level_percent": {"Zr 4d": 84, "S 3p": 8, "the rest": 8}, "states_at_the_fermi_level_per_eV_per_atom_of_its_element": {"Zr 4d": 1.12, "S 3p": 0.11}}, "ground_state": {"method": "r²SCAN", "program": "our DFT code", "energy_above_hull_meV_per_atom": 197, "magnetic_order": "none"}, "notes_on_the_results": {"notes": ["Part of Zr 4d lies far down, among the s bands, which pull its lower mark down to −9.4 eV, so that isn't given as a value.", "Within 1.5 eV of the Fermi level the density of states, per eV and atom and averaged over about 0.1 eV, is highest (1.01) at the upper end of that range. Within 1.5 eV of the Fermi level it is lowest (0.28) at −0.75 eV.", "The remaining notes are on the crystal's structure and ground state.", "The crystal lies 197 meV per atom above another structure of this formula, one built by analogy with a form of HfS, in space group P-6m2."]}, "run_times": {"this_property": ["Our DFT code, r²SCAN single point with density of states (4 atoms, 700 k-points, 3,888-point k-mesh for the density of states): 15 s on 4 vCPUs (AMD EPYC)."]}}